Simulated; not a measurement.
{"property": "capture of carriers at a defect's level", "host": "β-Ga₂O₃", "formula": "Ga2O3", "space_group": "C2/m", "defect": "F on a site of O next to S on a site of O", "symbol": "F_O–S_O", "level": "(+2/+1)", "lies_on": "site 1 of O's 3 kinds (3 Ga at a mean 1.91 Å in the crystal) and site 1 of O's 3 kinds (3 Ga at a mean 1.91 Å in the crystal)", "series": ["Capture at the levels of F_O–S_O in β-Ga₂O₃", "Capture at the (+2/+1) level of F_O in β-Ga₂O₃, alone and with a neighbouring defect", "Capture at the (+2/+1) level of S_O in β-Ga₂O₃, alone and with a neighbouring defect"], "method": "Every value is calculated by DFT, and not measured, in our plane-wave PAW DFT code. Each is under its method's name: the screened hybrid HSE06; DD-r²SCAN, which is r²SCAN with a share of 1/ε∞ = 0.265 of unscreened exact exchange; the middle-range hybrid HISS; or plain r²SCAN, whose gap is too narrow. The cell has 170 sites, on r²SCAN's lattice, with one mean-value k-point and smooth cutoffs centred on 510 eV (HSE06 and HISS) and 570 eV (DD-r²SCAN and r²SCAN). Each charge's start came from a search of many sites, shapes and spins in r²SCAN and HSE06, on an earlier build. HSE06 relaxed those starts. To find two states that a downhill path joins, one charge's structure is then given the other charge and relaxed. Each method relaxed both states at those spins, and followed each along the line through the minima, with closed shells kept unpolarised. Lower electronic states were searched for at both minima's structures, and not at the other points. The points take a looser SCF tolerance than the default, which moved a test's energy by under 0.2 meV. Where the carrier leaves its orbital on the defect, the difference of the two curves is extended as a straight line. Levels have Kumagai and Oba's correction (Phys. Rev. B 89, 195205), and count from that method's own band edges. The ions beyond the cell are added, as a second vibration that a point charge displaces, to the relaxation energies, Huang–Rhys factors, light, barriers and cross-sections. Cross-sections follow Alkauskas, Yan and Van de Walle (Phys. Rev. B 90, 075202), on each method's anharmonic curves. All take HSE06's electron–phonon coupling with the bands within 26 meV of the edge, uncorrected for the cell's charge, and a point charge's Sommerfeld factor at HSE06's harmonic mean mass. That analysis is by our own code. There is no spin–orbit coupling, dispersion term, vibrational entropy or narrowing of the gap by vibrations.", "lab_check": {"result": "This kind missed most of the marks that were set before it was compared with measurements. Only its levels passed. The figures are HSE06's, mostly for Si, Ge and GaN, and no gate oxide or silicon nitride was checked.", "levels": "Passed in HSE06 and DD-r²SCAN, and missed in the other two. 55 of 57 were found, and missed by 0.13 eV on average (10% of the gap), and by up to 0.67. DD-r²SCAN's missed by 0.13, HISS's by 0.18 and r²SCAN's by 0.28. Differences within a host missed by 0.14 eV, which is 90% of their mean size, though those over 0.2 eV had the right sign in 93% of pairs. The only three in oxides (Ga₂O₃ and ZnO) were all about 0.4 eV too shallow (34 to 71% of their depth). HSE06's gaps of GaN and AlN are 8% too narrow, and the other hybrids' 5 to 16% too wide. Oxides' gaps may be further off.", "relaxation_energies": "Missed. 20 were too large by 0.17 eV on average (53% of the measured mean), as an offset and not a factor, and the other hybrids' were larger still. In GaN about 0.07 eV of that comes from how the measured ones are defined. Changes within a host were good to 28%, and those over 0.1 eV had the right sign in 96% of pairs. Ten phonon energies were 37% too low, largely as they leave out the ions beyond the cell.", "light": "Missed. All 16 energies were too low, by 0.45 eV on average (17%; DD-r²SCAN's missed by 12% and HISS's by 11%) and by up to 1.3 in ZnO, though changes over 0.2 eV within a host all had the right sign. Ten widths in GaN were within 11% on average, but their order was unreliable.", "cross_sections": "Missed badly. 30 of 44 got a value. The 16 that release under three times their relaxation energy were off by a median factor of 10, and by up to 10⁵. The other 14 were off by a median factor of about 6,000, and by up to 10¹⁰ or more, nearly all too low, as were all 7 at attractive centres.", "barriers": "Missed. The cross-sections' own had a value for only 11, which missed by 0.02 eV on average, or as much as their size. Of the 16 classical barriers on the curves, 8 were under 0.1 eV, and the rest were 0.12 to 2.3 eV. So a high barrier or a small cross-section here doesn't show that the real capture is slow."}, "known_error": "A random sample, of 69 levels of 25 defects, was repeated in HSE06 in a cell about twice as large, at one k-point. In gaps over 2 eV the levels moved by 0.3% of the gap on average, the relaxation energies by 1.5% of their mean and the barriers by 5% of theirs. In narrower gaps those were 1.3%, 7% and 27%, the last mostly in a few cases. Cross-sections typically moved under twofold, but at worst by over 10⁵ (in Ge). By the later, fuller set of those repeats, about one in nine distances between the minima, and one in seven Huang–Rhys factors, moved by 10% or more. Searching 26 crossings in all coordinates changed their barriers by about 20% of their mean, and lowered 5 by over 0.1 eV. In a small cell, VASP's HSE06 repeated 172 sums of the two relaxation energies to 0.3% of their mean in the wider gaps, and to 0.5% in the narrower. In one more it ended in another electronic state, and was 55% higher. A barrier that rests on an extended curve is rough. Searching 61 defects again, with three times the random moves, found a lower state at 7 of their 183 stable charges (4%).", "definitions": "Q is the mass-weighted distance along the straight line from the higher charge's minimum (x = 0) to the lower's (x = 1). A charge's relaxation energy is its energy at the other's structure above its own minimum. Its phonon energy is from the cell's curvature along Q about that minimum, and its Huang–Rhys factor counts the phonons in its relaxation. A barrier on the curves is the least classical energy at which the two states meet, with the carrier at its band's edge. Tunnelling or a crossing off the line can make a real activation energy far lower, and a repulsive centre's field adds to it. Marcus's is (released − λ)²/4λ, for the mean relaxation energy λ, where the two are within twofold. A capture is inverted if it releases more than the final charge's relaxation energy. Light's energies are vertical ones, between the level and that band's edge. They're given where they lie in the gap and both charges keep the carrier on the defect, and don't show that it glows. A width is at half height, for a Gaussian. It takes one vibration along the line for all those in the cell, and so is narrower than they would give wherever soft and stiff ones both take part. A cross-section is for direct capture by many phonons alone, into one final structure, and is the coefficient over √(3kT/m), with the density-of-states mass. It leaves out capture through excited or hydrogen-like states, other vibrations, Auger capture and light, so a real one can be far larger. The carrier is taken to be in its band, though many oxides trap holes by themselves. A host's atom between the sites, with an empty site beside it, has sometimes just swung aside by about 1 Å, with its bonds whole. A small v is a vacancy.", "notes_with_values_in_HSE06_unless_they_name_another_method": ["In this host HSE06 traps a hole with no defect, about 0.24 eV from its band's edge. So a defect binds one only by as much as its level is deeper than that.", "Some of these results are doubtful; see the notes after them."], "band_gap_eV": {"HSE06": 4.21, "DD-r²SCAN": 5.54, "HISS": 5.39, "r²SCAN": 3.02}, "level_above_valence_band_eV": {"HSE06": 0.74, "DD-r²SCAN": 1.39, "HISS": 1.27, "r²SCAN": 0.06}, "distance_between_the_minima_u½Å": {"HSE06": 2.59, "DD-r²SCAN": 2.95, "HISS": 2.99, "r²SCAN": 2.34}, "longest_move_of_an_atom_Å": {"HSE06": 0.22, "DD-r²SCAN": 0.24, "HISS": 0.24, "r²SCAN": 0.17}, "part_of_each_relaxation_energy_from_ions_beyond_the_cell_eV": 0.3, "states": [{"charge": 2, "net_spin_μB": 1, "structure_in_HSE06": "One S lies 0.49 Å from a 3-fold site of O, with 3 Ga at 2.23 to 2.51 Å and 3 O at 2.50 to 2.86 Å. One F lies on a 3-fold site of O, with 3 Ga at 1.91 to 2.30 Å. Those two atoms are 3.03 Å apart.", "relaxation_is_a_rough_one_from_an_extended_curve_in": "r²SCAN", "relaxation_energy_eV": {"HSE06": 0.92, "DD-r²SCAN": 1.02, "HISS": 1.08, "r²SCAN": 0.73}, "phonon_energy_meV": {"HSE06": 29, "DD-r²SCAN": 27, "HISS": 27, "r²SCAN": 26}, "Huang_Rhys_factor": {"HSE06": 25.0, "DD-r²SCAN": 31.0, "HISS": 32.0, "r²SCAN": 21.0}}, {"charge": 1, "net_spin_μB": 0, "structure_in_HSE06": "One S lies 0.41 Å from a 3-fold site of O, with 3 Ga at 2.19 to 2.30 Å and 2 O at 2.79 to 2.83 Å. One F lies on a 3-fold site of O, with 3 Ga at 1.91 to 2.33 Å. Those two atoms are 3.13 Å apart.", "relaxation_energy_eV": {"HSE06": 1.27, "DD-r²SCAN": 1.14, "HISS": 1.19, "r²SCAN": 0.9}, "phonon_energy_meV": {"HSE06": 36, "DD-r²SCAN": 29, "HISS": 29, "r²SCAN": 31}, "Huang_Rhys_factor": {"HSE06": 31.0, "DD-r²SCAN": 33.0, "HISS": 34.0, "r²SCAN": 23.0}}], "electron_capture": {"reaction": "F_O–S_O(+2) + e⁻ → F_O–S_O(+1)", "centre": "attractive", "energy_released_eV": {"HSE06": 3.47, "DD-r²SCAN": 4.15, "HISS": 4.12, "r²SCAN": 2.97}, "Marcus's_barrier_eV": {"HSE06": 1.29, "DD-r²SCAN": 2.18, "HISS": 1.97, "r²SCAN": 1.42}, "emitted_light_eV": {"HSE06": 2.2, "DD-r²SCAN": 3.01, "HISS": 2.93, "r²SCAN": 2.07}, "its_width_at_0_K_eV": {"HSE06": 0.59, "DD-r²SCAN": 0.52, "HISS": 0.52, "r²SCAN": 0.5}, "absorbed_light_that_frees_the_carrier_eV": {"DD-r²SCAN": 5.17, "HISS": 5.2}, "doubts_on_the_cross_section": "With the coupling at F_O–S_O(+2) instead, HSE06 gives 5.1e-23 cm². An attractive centre often captures much faster through its hydrogen-like states.", "direct_multiphonon_cross_section_at_300_K_cm²": {"HSE06": 4.8e-24, "DD-r²SCAN": "under 1e-24", "r²SCAN": "under 1e-24"}, "in_HSE06": {"coupling_eV_per_u½Å": 0.0017, "coupling_taken_at": "F_O–S_O(+1)", "Sommerfeld_factor_at_300_K": 15.0, "coefficient_at_300_K_cm³_per_s": 1.1e-16, "cross_section_cm²": {"150 K": "under 1e-24", "450 K": 1.4e-22}, "its_activation_energy_near_300_K_eV": 0.2}}, "hole_capture": {"reaction": "F_O–S_O(+1) + h⁺ → F_O–S_O(+2)", "centre": "repulsive", "energy_released_eV": {"HSE06": 0.74, "DD-r²SCAN": 1.39, "HISS": 1.27, "r²SCAN": 0.06}, "barrier_rests_on_an_extended_curve_in": "r²SCAN", "barrier_on_the_curves_eV": {"HSE06": 0.01, "DD-r²SCAN": 0.04, "HISS": 0.01}, "Marcus's_barrier_eV": {"HSE06": 0.03, "DD-r²SCAN": 0.02, "HISS": 0.0, "r²SCAN": 0.18}, "emitted_light_eV": {"DD-r²SCAN": 0.38, "HISS": 0.2}, "absorbed_light_that_frees_the_carrier_eV": {"HSE06": 2.01, "DD-r²SCAN": 2.53, "HISS": 2.46, "r²SCAN": 0.95}, "doubts_on_the_cross_section": "A point charge overstates the repulsion of so heavy or weakly screened a carrier.", "direct_multiphonon_cross_section_at_300_K_cm²": {"HSE06": 1.3e-19, "DD-r²SCAN": 7.9e-20, "r²SCAN": 2.1e-22}, "its_range_among_the_hybrids_in_decades": 0.2, "in_HSE06": {"coupling_eV_per_u½Å": 0.02, "coupling_taken_at": "F_O–S_O(+2)", "Sommerfeld_factor_at_300_K": 1.4e-05, "coefficient_at_300_K_cm³_per_s": 7.6e-13, "cross_section_cm²": {"150 K": 4.6e-21, "450 K": 5.5e-19}, "its_activation_energy_near_300_K_eV": 0.1}}, "agreement_between_methods": {"the_level_lies": {"in the gap's lower half": "HSE06, DD-r²SCAN, HISS and r²SCAN"}, "the_lower_barrier_on_the_curves_is": {"the hole's": "HSE06, DD-r²SCAN, HISS and r²SCAN"}, "the_electron's_capture_is": {"inverted": "HSE06, DD-r²SCAN, HISS and r²SCAN"}, "the_hole's_capture_is": {"not inverted": "HSE06 and r²SCAN", "inverted": "DD-r²SCAN and HISS"}, "range_of_λ_among_the_hybrids_as_percent_of_its_mean": 5}, "atoms_in_HSE06": {"orbital_that_takes_the_carrier": "By Löwdin's projections at x = 0.5 and one k-point, which can make like atoms differ, it has 49% on S1 (mostly p) and 22% on O1 (mostly p), and 3% on the half of the atoms that is furthest from the defect.", "bonds_and_near_distances_that_change_most_Å_from_+2_to_+1": ["S1–O1 2.50 → 2.84", "Ga5–S1 2.510 → 2.297", "Ga7–O1 2.084 → 1.910", "Ga5–O4 2.098 → 2.182", "Ga6–O1 2.010 → 1.947", "Ga5–O3 1.991 → 2.051", "O5–Ga6 2.031 → 2.084"], "columns": "atom | place at x = 0, in Å from the defect's middle | move to x = 1, in Å | moments at x = 0 and 1, in μB | Bader charges likewise", "nearest_atoms": ["S1 | 0.22 1.50 -0.05 | -0.02 0.12 0.12 | 0.48 0.00 | -0.66 -0.99", "F1 | -0.22 -1.50 0.05 | 0.01 0.01 -0.01 | 0.00 0.00 | -0.81 -0.81", "Ga1 | -0.73 -1.40 -1.79 | 0.02 0.01 -0.01 | 0.00 0.00 | 2.02 2.01", "Ga2 | -0.58 -3.04 1.44 | 0.00 0.01 0.00 | 0.00 0.00 | 2.07 2.06", "Ga3 | -0.80 1.65 -2.02 | 0.04 0.02 0.13 | 0.01 0.00 | 1.88 1.85", "Ga4 | -0.64 0.14 1.61 | 0.00 0.04 0.00 | 0.01 0.00 | 1.96 1.94", "O1 | 2.14 0.22 -1.00 | 0.16 -0.11 -0.10 | 0.29 0.00 | -1.18 -1.34", "Ga5 | -0.55 3.35 1.47 | -0.02 -0.02 -0.06 | 0.04 0.00 | 1.98 1.95", "O2 | 2.26 3.20 -1.09 | 0.03 0.00 -0.01 | 0.01 0.00 | -1.33 -1.34", "O3 | 1.35 3.22 2.05 | 0.01 0.02 0.04 | 0.00 0.00 | -1.34 -1.34", "O4 | -0.72 1.70 2.76 | 0.00 -0.02 0.07 | 0.02 0.00 | -1.34 -1.35", "Ga6 | 2.59 1.71 -2.28 | -0.01 -0.05 0.03 | 0.00 0.00 | 2.06 2.05", "Ga7 | 2.56 -1.39 -2.26 | 0.04 0.00 0.01 | 0.01 0.00 | 2.05 2.06", "O5 | 2.74 3.19 -3.66 | 0.00 0.00 0.00 | 0.00 0.00 | -1.34 -1.34"]}, "curves_in_HSE06": {"columns": "x | Q in u½Å | the cell's energy in eV above its own minimum, of F_O–S_O(+2) | of F_O–S_O(+1). Brackets mark a point that the curve leaves out, as one charge's electrons are changing their state there or before it, and a dash one that wasn't obtained.", "points": ["-1.84 | -4.75 | 2.554 | (6.138)", "-1.37 | -3.53 | 1.408 | (4.927)", "-0.91 | -2.36 | 0.613 | 3.430", "-0.46 | -1.19 | 0.149 | 2.039", "0.00 | 0.00 | 0.000 | 0.975", "0.25 | 0.65 | 0.042 | 0.555", "0.50 | 1.29 | 0.164 | 0.250", "0.75 | 1.94 | 0.360 | 0.063", "1.00 | 2.59 | 0.619 | 0.000", "1.37 | 3.55 | (1.092) | 0.148", "1.75 | 4.52 | (1.675) | 0.614", "2.12 | 5.47 | – | 1.419", "2.48 | 6.42 | – | 2.625"]}, "host_crystal": {"primitive_cell_Å": ["0.0000 3.0398 0.0000", "-1.3888 0.0000 5.6410", "6.1283 -1.5199 0.0022"], "supercell_matrix": [[-2, -2, -1], [-4, 1, 0], [1, -1, -2]], "nearest_image_Å": 12.6, "means_over_directions_in_r²SCAN": {"optical_permittivity": 3.78, "static_permittivity": 11.0, "mean_longitudinal_optical_phonon_meV": 80}, "masses_of_one_band_and_valley_in_HSE06": {"electron": {"density_of_states": 0.27, "harmonic_mean": 0.27}, "hole": {"density_of_states": 3.7, "harmonic_mean": 3.6}}}, "notes_on_the_results": {"notes_with_values_in_HSE06_unless_they_name_another_method": ["F_O–S_O(+2) is never the lowest charge (a negative U), by at least 0.57 eV: +3 and +1 are equal at 1.26 eV from the valence band's edge.", "This F_O–S_O(+1) lies 0.04 eV above the lowest that was found at that charge. The level between the two charges' lowest states is at 0.69 eV from the valence band's edge.", "In the search for starts this pair at +2 lay above its separated parts at every Fermi level, so there it isn't bound, and would last only while they can't move.", "In HISS an atom ended over 0.25 Å from its start, so the values are for another structure than HSE06's."]}, "run_times": ["HSE06 relaxation and search for lower electronic states in our DFT code, 3 runs (170 atoms): 23 to 31 s each on one H100.", "HSE06 in our DFT code: both charges' relaxations, the points of both curves, and the searches for lower electronic states (170 atoms): 196 s on one H100.", "HSE06 relaxation of the perfect supercell, and band edges in the primitive cell, in our DFT code (170 atoms): 19 s on one H200.", "HSE06 electron–phonon couplings with the band edges in our DFT code (170 atoms): 175 s on one H100.", "DD-r²SCAN in our DFT code: both charges' relaxations, the points of both curves, and the searches for lower electronic states (170 atoms): 289 s on one H100.", "DD-r²SCAN relaxation of the perfect supercell, and band edges in the primitive cell, in our DFT code (170 atoms): 23 s on one H200.", "HISS in our DFT code: both charges' relaxations, the points of both curves, and the searches for lower electronic states (170 atoms): 281 s on one H100.", "HISS relaxation of the perfect supercell, and band edges in the primitive cell, in our DFT code (170 atoms): 51 s on one H200.", "r²SCAN in our DFT code: both charges' relaxations, the points of both curves, and the searches for lower electronic states (170 atoms): 968 s on 32 vCPUs (Intel Xeon 6975P-C).", "r²SCAN relaxation of the perfect supercell, and band edges in the primitive cell, in our DFT code (170 atoms): 30 s on 32 vCPUs (AMD EPYC)."]}